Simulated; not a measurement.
{"formula": "PuCdSb2", "space_group": "P4/nmm", "property": "magnetic ground state among collinear orders", "method": {"name": "r²SCAN+rVV10", "program": "dft", "known_error": "On compounds of Ce, Yb and the actinides in our tests, it told rightly whether a magnet has a net moment or is an antiferromagnet in 29 of 41, and gave moments to 30 of 43 that have no magnetic order."}, "notes": ["The moments are spins alone, and a site's is that within a sphere whose radius is about 0.4 of its atom's shortest bond.", "A label such as Sb2 counts that element's sites, in the structure's order.", "The values with spin–orbit coupling rest on a further run, with no atom moved and the spins started along c. All the others leave it out. A small change in an actinide's spin doesn't show that the coupling matters little.", "A partly filled 5f shell has several states in r²SCAN, and a calculation can end in one that is up to 0.1 eV per atom above the lowest, with another gap and another ranking of the magnetic orders. In our tests, r²SCAN's volumes for metals with moments on plutonium ran from 6% too small to 10% too large.", "The moments on plutonium are the spins alone, without the orbital moment, which opposes the spin and is usually as large or larger. The real moments on plutonium, and their order, may be quite different, and in many such metals they vanish. With five 5f electrons plutonium's real moment is about 1 μB at most, and with six it is zero, so a larger spin here doesn't mean a larger real moment.", "The fillings of the 5f orbitals in these states weren't compared, so some of the difference between them may not be a coupling of the spins.", "DFT can miss strong correlation in the 5f bands of plutonium, so the real states at the Fermi level may be quite different.", "r²SCAN+rVV10 can give a metal moments that are too large, or that the real one lacks, and can choose the wrong order."], "caution": "Some of these results are doubtful; see the notes after them.", "structure": {"origin_choice": 2, "cell": {"a": 4.417, "c": 10.53}, "sites": [["Pu", "2c", 0.25, 0.25, 0.2699], ["Cd", "2a", 0.75, 0.25, 0], ["Sb", "2b", 0.75, 0.25, 0.5], ["Sb", "2c", 0.25, 0.25, 0.8051]], "relaxed_in": "r²SCAN+rVV10", "starting_structure": "a calculated one from the Alexandria database"}, "values": {"magnetic_order": "antiferromagnetic", "kind_of_order_is_decided_in_this_method": true, "net_moment_μB_per_formula_unit": 0.0, "site_moments_μB": {"Pu": [5.27, -5.27], "Cd": [0.05, -0.05], "Sb2": [0.03, -0.03]}, "with_spin_orbit": {"sizes_of_spin_moments_μB": {"Pu": 5.05}}, "without_it_on_the_same_k_points": {"sizes_of_spin_moments_μB": {"Pu": 5.27}}, "list_of_orders": [{"order": "the ground state's order (spins opposed in none of the Pu–Pu pairs at 4.42 Å, all at 5.70 Å and none at 6.58 Å)", "energy_meV_per_magnetic_atom": -38}, {"order": "spins opposed in all of the Pu–Pu pairs at 4.42 Å, half at 5.70 Å and half at 6.58 Å", "energy_meV_per_magnetic_atom": -14.8}, {"order": "parallel spins", "energy_meV_per_magnetic_atom": 0}, {"order": "spins opposed in none of the Pu–Pu pairs at 4.42 Å, none at 5.70 Å and all at 6.58 Å", "energy_meV_per_magnetic_atom": 7.0}]}, "ground_state": {"method": "r²SCAN+rVV10", "program": "dft", "energy_above_hull_meV_per_atom": 0}, "notes_on_the_results": {"notes": ["By their coarse meshes of k-points, the list's energies can be several meV off.", "Spins are parallel out to 4.42 Å, and opposed in all of the Pu–Pu pairs at 5.76 Å and in none at 6.25 Å. The spins form (001) layers 4.8 to 5.7 Å apart, two up and two down.", "This is the lowest state found from six collinear starts. The list's distances and energies, per Pu, are from rougher runs with fewer k-points, on the structure relaxed from parallel spins. With the two compared states relaxed and with the full k-points, this state lies 44 meV per Pu below parallel spins. The list leaves out further states, from +10.7 up.", "Spin–orbit coupling takes the ground state's density of states at the Fermi level from 0.57 to 1.00 per eV per atom. So large a change may come from a sharp peak, and is then unreliable."]}}